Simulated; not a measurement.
{"formula": "Sr2Sn", "space_group": "Pnma", "property": "elastic stiffness", "method": {"name": "r²SCAN, from the stresses under strains of about 1% with the atoms relaxed, at 0 K", "program": "dft", "known_error": "In our tests of r²SCAN on semiconductors and insulators without moments, the bulk modulus was typically 6% from the measured one (167 crystals), and the shear modulus 4%, mostly too high (57)."}, "notes": ["The constants are the independent ones, in Voigt's notation, with x along a and y in the plane of a and b.", "The first three moduli are a polycrystal's, as Hill's means of Reuss's and Voigt's bounds, and they give the sound speeds and the Debye temperature. The hydrostatic bulk modulus is a single crystal's, in the limit of zero pressure. The minimum conductivity is Cahill's estimate of what vibrations alone would carry in the same solid fully disordered, at high temperature, and isn't the crystal's.", "An elastically stable crystal can still have unstable vibrations.", "The values leave out spin–orbit coupling."], "caution": "The crystal's structure or ground state is in some doubt; see the notes after the results.", "structure": {"cell": {"a": 8.462, "b": 5.377, "c": 10.102}, "sites": [["Sr", "4c", 0.0205, 0.25, 0.1793], ["Sr", "4c", 0.1544, 0.25, 0.5745], ["Sn", "4c", 0.2518, 0.25, 0.8941]], "relaxed_in": "r²SCAN", "starting_structure": "a measured one from the Crystallography Open Database"}, "values": {"bulk_modulus_GPa": 26.9, "shear_modulus_GPa": 16.1, "young_modulus_GPa": 40.3, "poisson_ratio": 0.25, "elastically_stable": true, "elastic_constants_GPa": {"C11": 34.8, "C12": 17.8, "C13": 14.5, "C22": 52.1, "C23": 23.0, "C33": 52.3, "C44": 15.1, "C55": 15.9, "C66": 23.9}, "density_g_per_cm3": 4.25, "hydrostatic_bulk_modulus_GPa": 26.1, "bulk_modulus_bounds_GPa": [26.1, 27.8], "shear_modulus_bounds_GPa": [15.6, 16.6], "universal_anisotropy_index": 0.36, "bulk_over_shear_modulus": 1.67, "young_moduli_along_x_y_z_GPa": [27.7, 37.7, 40.6], "linear_compressibilities_along_x_y_z_per_TPa": [20.6, 7.74, 10.0], "longitudinal_sound_speed_km_per_s": 3.37, "transverse_sound_speed_km_per_s": 1.95, "mean_sound_speed_km_per_s": 2.16, "debye_temperature_K": 191, "minimum_lattice_thermal_conductivity_W_per_m_K": 0.36}, "measured": ["Measured: density 4.29 g/cm³ (NiSiTi type, X-ray diffraction)."], "ground_state": {"method": "r²SCAN", "program": "dft", "energy_above_hull_meV_per_atom": 0, "magnetic_order": "none"}, "notes_on_the_results": {"notes": ["The remaining notes are on the crystal's structure and ground state.", "Learned potentials relaxed some other structures of this formula and put them higher, and DFT didn't calculate them, so one may still be lower.", "At its size, the gap in r²SCAN is typically 20 to 40% too narrow, by our tests, and can be under half the real one."]}, "run_times": {"this_property": ["r²SCAN relaxation in a fixed cell for the elastic constants, 7 runs (12 atoms, 120 k-points): from 13 s (1 step) to 32 s (4 steps) on 16 vCPUs, summing to 2.6 min."]}}